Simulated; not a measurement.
{"formula": "MgTe2", "space_group": "Pnnm", "property": "refractive index and optical absorption", "method": {"name": "r²SCAN+rVV10 by independent particles, moved to HSE06's gap, without excitons, local fields, phonons or spin–orbit coupling", "program": "dft", "known_error": "In our tests on 54 crystals with direct gaps over 1.2 eV, it missed the refractive index measured below the gap by 3% on average, while Abbe numbers were about a quarter too high, and absorption near the edge was often only half the measured."}, "notes": ["Local fields, which are strong in a molecule or a molecular ion, would lower the index most along its bonds, and can halve the birefringence. If p, d or f levels of Te form a band edge, spin–orbit coupling mixes them, which can brighten a weak or forbidden transition, though not one that parity forbids, and can shrink the spread between polarisations.", "The onsets share the error of HSE06's gap. In our tests on 150 semiconductors to which it gave 1 to 4 eV, HSE06 missed the measured gap by 0.3 eV on average, and was up to about 1 eV too narrow in ionic ones.", "Coordinates of k are in the reciprocal axes of the conventional cell.", "The remaining notes are on the crystal's structure and ground state.", "Without spin–orbit coupling, a narrow gap in r²SCAN+rVV10 of a compound of Sb, Te, Hg or Tl can be too wide as well as too narrow."], "caution": "Some of these results are doubtful; see the notes after them.", "structure": {"cell": {"a": 5.784, "b": 7.071, "c": 4.404}, "sites": [["Mg", "2a", 0, 0, 0], ["Te", "4g", 0.1909, 0.3826, 0]], "relaxed_in": "r²SCAN+rVV10", "starting_structure": "a calculated one from the Alexandria database"}, "values": {"refractive_index_at_long_wavelengths": 2.91, "electronic_permittivity": 8.47, "refractive_index_at_589_nm": 3.49, "refractive_index_at_589_nm_by_polarisation": {"along a": 4.09, "along b": 3.48, "along c": 2.78}, "birefringence_at_long_wavelengths": 0.606, "birefringence_at_589_nm": 1.304, "abbe_number": null, "onset_of_direct_absorption_at_1_per_μm_eV": 1.82, "onset_above_band_gap_eV": 0.42, "onset_of_direct_absorption_at_10_per_μm_eV": 2.28, "direct_absorption_at_589_nm_per_μm": 3.5, "efficiency_of_an_ideal_solar_cell_0.5_μm_thick_by_direct_absorption_percent": 24.5}, "ground_state": {"method": "r²SCAN+rVV10", "program": "dft", "energy_above_hull_meV_per_atom": 45, "magnetic_order": "none"}, "notes_on_the_results": {"notes": ["Every transition is moved up by 0.42 eV, which makes the least direct gap 1.42 eV, as in HSE06. That is also its band gap, to within 0.02 eV.", "The transition across r²SCAN+rVV10's least direct gap, at a point near k = (0, 0.39, 0), is weak: its Kane energy 2|p|²/m is 0.27 eV, as a mean over polarisations (0.00 along a, 0.00 along b and 0.82 along c). That is summed over the 2 transitions within about 0.03 eV of the lowest. The first transition at that point whose mean Kane energy is 1 eV or more lies 1.79 eV higher.", "Direct absorption that is under 1 per μm, but can still matter in a thick piece, begins at the least direct gap of 1.42 eV.", "Some polarisation reaches 1 per μm at 1.45 eV, and at 2.00 eV all of them do, a spread of 0.55 eV. By axis, it is first reached at 1.91 eV along a, 2.00 eV along b and 1.45 eV along c.", "Up to 8 eV, the mean ε₂, smoothed by 0.1 eV, has peaks of 9.6 at 3.2 eV and 12 at 6.3 eV.", "Light of 589 nm lies above the direct gap, so the index there is the real part of a complex one, which we haven't tested and which can change fast with the wavelength. The mean index rises by 0.2154 from 656 to 486 nm, for an Abbe number of 11.6, which doesn't count, since the crystal absorbs at or near those wavelengths.", "Sunlight (AM1.5G) offers 32.7 mA/cm² above the band gap of 1.40 eV, of which a film 500 nm thick on a mirror, with no reflection at its front, absorbs 24.2. With only the radiative loss of a perfect absorber with that gap, a film's efficiency would be 24.5%.", "The remaining notes are on the crystal's structure and ground state.", "The crystal lies 45 meV per atom above another structure of this formula, a measured one (COD 4031808) in space group Pa-3."]}, "run_times": {"this_property": ["HSE06 single point with band energies (6 atoms, 108 k-points, bands at 11 k-points): 23 s on 16 vCPUs (AMD EPYC).", "r²SCAN+rVV10 single point with independent-particle optics (6 atoms, 90 k-points, 45-point k-mesh for the optics, 75 bands, k·p interpolation between the k-points): 15 s on 4 vCPUs (AMD EPYC).", "r²SCAN+rVV10 single point with independent-particle optics (6 atoms, 90 k-points, 1 k-point for the optics, 11 empty bands): 9 s on 4 vCPUs (AMD EPYC).", "Together these used 7.7 vCPU-minutes."]}}